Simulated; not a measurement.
{"formula": "RhSbSe", "space_group": "Pmn2_1", "property": "band gap", "method": {"name": "HSE06, without phonons or spin–orbit coupling, but for the values that name the coupling", "program": "dft", "known_error": "In our tests on 13 compounds of Ru, Rh or Os without moments, to which it gave under 2.3 eV, HSE06's gap was always wider than the measured one, by 0.35 eV on average."}, "notes": ["HSE06's band edges were sought on its k-mesh, at points where the ground state's bands lie at or near their edges, and where its own levels pointed to a narrower gap. So a place that symmetry doesn't fix is usually taken from those bands, and is only rough.", "The change that spin–orbit coupling makes to the gap is from HSE06 made self-consistent with it.", "Coordinates of k are in the reciprocal axes of the conventional cell."], "caution": "Some of these results are doubtful; see the notes after them.", "structure": {"cell": {"a": 3.895, "b": 5.142, "c": 6.226}, "sites": [["Rh", "2a", 0, 0.2431, 0], ["Sb", "2a", 0, 0.4635, 0.372], ["Se", "2a", 0, 0.0481, 0.6276]], "relaxed_in": "r²SCAN", "starting_structure": "a calculated one from the Alexandria database"}, "values": {"band_gap_eV": 0.12, "gap_type": "indirect", "valence_top_at": "near k = (0, 0.4, 0)", "conduction_bottom_at": "zone-boundary point k = (0.5, 0, 0.5)", "least_direct_gap_eV": 1.26, "least_direct_gap_at": "near k = (0.22, 0.5, 0)", "band_gap_with_spin_orbit_eV": 0.0}, "ground_state": {"method": "r²SCAN", "program": "dft", "energy_above_hull_meV_per_atom": 13, "band_gap_eV": 0.0, "band_gap_with_spin_orbit_eV": 0.0, "magnetic_order": "none"}, "notes_on_the_results": {"notes": ["With the coupling, any gap is under 0.05 eV.", "The remaining notes are on the crystal's structure and ground state.", "The crystal lies 13 meV per atom above another structure of this formula, one from the Materials Project in space group P2_13."]}, "run_times": {"this_property": ["HSE06 single point with band energies, 2 runs (6 atoms): 14 s (32 k-points, bands at 2 k-points) and 55 s (180 k-points, bands at 6 k-points) on 16 vCPUs (Intel Xeon).", "HSE06 single point (6 atoms, 180 k-points): 24 s on 16 vCPUs (Intel Xeon).", "HSE06+SOC single point with band energies (6 atoms, 32 k-points, bands at 2 k-points): 57 s on 16 vCPUs (AMD EPYC).", "Together these used 40 vCPU-minutes."]}}